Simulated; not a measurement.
{"formula": "Cs2NaAuBr6", "space_group": "I4/mmm", "property": "Mössbauer parameters", "of": {"nucleus": "197Au"}, "method": {"name": "r²SCAN+rVV10", "program": "dft", "known_error": "Those of linear gold(I) were 11 to 38% too small, and those of square-planar gold(III) up to 1.9 mm/s off, most of all where the measured one is near zero."}, "notes": ["Spin–orbit coupling is left out, which can move the gradients at and beside Au. In our tests it moved some heavy elements' by next to nothing, and Bi's in Bi₂Se₃ by over half."], "caution": "The crystal's structure or ground state is in some doubt; see the notes after the results.", "structure": {"cell": {"a": 7.576, "c": 11.856}, "sites": [["Cs", "4d", 0, 0.5, 0.25], ["Na", "2a", 0, 0, 0], ["Au", "2b", 0, 0, 0.5], ["Br", "4e", 0, 0, 0.2285], ["Br", "8h", 0.2709, 0.2709, 0]], "relaxed_in": "r²SCAN+rVV10", "starting_structure": "a calculated one from the Alexandria database"}, "values": {"sites": {"Au": {"isomer_shift_mm_per_s": null, "quadrupole_splitting_mm_per_s": -1.63, "Vzz_1e21_V_per_m2": -15.4, "asymmetry": 0, "Vzz_axis": "along c"}}}, "ground_state": {"method": "r²SCAN+rVV10", "program": "dft", "energy_above_hull_meV_per_atom": 50, "magnetic_order": "none"}, "notes_on_the_results": {"notes": ["The parameters are for atoms at rest. Velocities are for the γ ray of 77.3 keV. The splitting has the sign of eQVzz, for the ground level's tabulated quadrupole moment Q of +547 mb (Stone, IAEA, INDC(NDS)-0833, 2021).", "At Au the isomer shift comes out as −0.55 mm/s.", "By Löwdin's projections in the DFT code, Au's d orbitals hold 9.36 electrons, and dxy + dx²−y² − (dxz + dyz)/2 − dz² is −0.53, with z along the axis of Vzz. These counts move charge from anions to cations, so they compare only between sites with like neighbours, and to about 0.03 electron. A positive imbalance makes Vzz more positive, but uneven p orbitals, which aren't counted, often outweigh it.", "The isomer shift is against a source in Pt, from the density at the nucleus by a straight line that is fitted to the measured shifts of 12 sites. It misses those by nearly a fifth of their range, so the shift isn't given as a value.", "The remaining notes are on the crystal's structure and ground state.", "In our tests on compounds of Rh, Ir, Pd, Pt or Au with oxygen or a halogen, so narrow a gap in r²SCAN+rVV10 was typically 45 to 65% narrower than HSE06's, which may itself be too wide."]}, "run_times": {"this_property": ["r²SCAN+rVV10 single point with electric field gradients (10 atoms, 5×5×5 k-mesh): 24 s on 4 vCPUs (Intel Xeon).", "r²SCAN+rVV10 single point (10 atoms, 5×5×5 k-mesh): 14 s on 4 vCPUs (AMD EPYC).", "Together these used 2.5 vCPU-minutes."]}}